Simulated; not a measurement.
{"formula": "LaIrO3", "space_group": "Pnma", "property": "lattice thermal conductivity", "of": {"temperature_K": 300}, "method": {"name": "the phonons' Boltzmann equation with three-phonon, four-phonon and isotope scattering, and wave-like tunnelling between branches, on forces from r²SCAN", "program": "The DFT code, phono3py 4.13 and FourPhonon 1.3, with our own scripts for the force constants", "known_error": "In our test of r²SCAN near 300 K on 44 crystals that are bonded in three dimensions, it lay typically 13% above single crystals' measured values and 50% above polycrystals', and one in ten was off by a factor of 2."}, "notes": ["The crystal is taken as perfectly ordered, and any mixing of its elements on one kind of site, as in a solid solution, would usually lower the conductivity, and greatly if their masses differ widely.", "The conductivity is a mean over directions, for the perfect lattice as it is at 0 K, whether or not that survives to this temperature.", "The force constants were fitted to the forces in 70 randomly displaced supercells, with Born charges found by perturbation theory with r²SCAN.", "The strongest bonds set the cubic forces' share, which says little of a loosely held atom.", "The carriers' medians are weighted by the heat that each mode carries, and that of the free path needn't be the product of the other two. These medians follow whichever modes still carry the heat, so more scattering can raise them.", "Branches are counted from the lowest at each wavevector.", "The phonons' mesh has 315 wavevectors, and a listed mode's share of the heat is that of all its equivalent wavevectors together. The modes nearest Γ also stand for the longer waves that the mesh misses, so their shares, and those of the lowest frequencies, depend on the mesh.", "Tunnelling between branches is in the conductivity, and is left out of the shares of the heat and of the medians.", "The grains' walls are taken to scatter every phonon. The values by axis within one grain have the bulk crystal's tunnelling.", "Wavevectors q are in the reciprocal axes of the conventional cell.", "The values leave out spin–orbit coupling.", "The remaining notes are on the crystal's structure and ground state.", "In our tests on compounds of Rh, Ir, Pd, Pt or Au with oxygen or a halogen, the gap in r²SCAN was typically 30 to 50% narrower than HSE06's, which may itself be too wide."], "values": {"conductivity_W_per_m_K": 6.6, "conductivity_by_axis_W_per_m_K": {"a": 7.5, "b": 6.0, "c": 6.5}, "isotopically_pure_conductivity_W_per_m_K": 6.7, "conductivity_in_100_nm_grains_W_per_m_K": 4.7, "conductivity_by_axis_within_one_100_nm_grain_W_per_m_K": {"a": 5.3, "b": 4.4, "c": 4.3}, "frequency_below_which_heat_is_carried_in_100_nm_grains_cm-1": {"50%": 79, "90%": 186}, "percent_of_heat_by_the_lowest_three_branches_in_100_nm_grains": 47, "lattice_thermal_diffusivity_mm2_per_s": 2.5, "isochoric_heat_capacity_MJ_per_m3_K": 2.64, "heat_carriers": {"median_free_path_nm": 26, "median_speed_km_per_s": 2.5, "median_lifetime_ps": 8.7, "percent_of_heat_capacity_that_carries_half_the_heat": 1.4}, "frequency_below_which_heat_is_carried_cm-1": {"50%": 62, "90%": 169}, "percent_of_heat_by_frequency_cm-1": {"0 to 50": 36, "50 to 100": 35, "100 to 150": 16, "150 to 200": 8, "200 to 250": 1, "250 to 300": 1, "over 300": 4}, "percent_of_heat_by_branch": {"1": 18, "2": 19, "3": 23, "4": 3, "5": 4, "6": 3, "7 to 60": 30}, "modes_that_carry_the_most_heat": [{"branch": 3, "at": "q = (0, 0, 1/9)", "equivalent_wavevectors": 2, "frequency_cm-1": 33, "speed_km_per_s": 4.7, "lifetime_ps": 66, "percent_of_heat": 3.7}, {"branch": 3, "at": "q = (1/7, 0, 1/9)", "equivalent_wavevectors": 4, "frequency_cm-1": 60, "speed_km_per_s": 5.4, "lifetime_ps": 25, "percent_of_heat": 3.6}, {"branch": 3, "at": "q = (1/7, 1/5, 0)", "equivalent_wavevectors": 4, "frequency_cm-1": 62, "speed_km_per_s": 5.1, "lifetime_ps": 24, "percent_of_heat": 3.3}, {"branch": 3, "at": "q = (1/7, 0, 0)", "equivalent_wavevectors": 2, "frequency_cm-1": 42, "speed_km_per_s": 5.1, "lifetime_ps": 36, "percent_of_heat": 2.9}, {"branch": 2, "at": "q = (0, 0, 1/9)", "equivalent_wavevectors": 2, "frequency_cm-1": 23, "speed_km_per_s": 3.3, "lifetime_ps": 95, "percent_of_heat": 2.6}, {"branch": 3, "at": "q = (0, 1/5, 0)", "equivalent_wavevectors": 2, "frequency_cm-1": 49, "speed_km_per_s": 5.6, "lifetime_ps": 23, "percent_of_heat": 2.5}, {"branch": 3, "at": "q = (0, 1/5, 1/9)", "equivalent_wavevectors": 4, "frequency_cm-1": 55, "speed_km_per_s": 4.9, "lifetime_ps": 18, "percent_of_heat": 2.2}, {"branch": 2, "at": "q = (1/7, 0, 0)", "equivalent_wavevectors": 2, "frequency_cm-1": 26, "speed_km_per_s": 3.2, "lifetime_ps": 66, "percent_of_heat": 2.1}], "heat_capacity_weighted_anharmonic_linewidth_percent_of_frequency": 2.3, "cubic_forces_at_classical_thermal_displacements_percent_of_harmonic": 18, "four_phonon_percent_of_heat_carrying_phonons_scattering": 6, "tunnelling_percent_of_conductivity": 5}, "structure": {"cell": {"a": 5.897, "b": 7.928, "c": 5.446}, "sites": [["La", "4c", 0.0715, 0.25, 0.4775], ["Ir", "4a", 0, 0, 0], ["O", "4c", 0.4703, 0.25, 0.6044], ["O", "8d", 0.1978, 0.5509, 0.6866]], "relaxed_in": "r²SCAN", "starting_structure": "a calculated one from the Alexandria database"}, "ground_state": {"method": "r²SCAN", "program": "dft", "energy_above_hull_meV_per_atom": 75, "magnetic_order": "none"}, "notes_on_the_results": {"notes": ["The conductivity would be 6% higher without four-phonon scattering, and 1% lower in the relaxation-time approximation.", "Our own correction for the longest sound waves, which phono3py's mesh samples poorly, gives 13% of the conductivity.", "Tunnelling isn't calculated again for the mean values without four-phonon scattering, with one isotope of each element and in grains, but is held at 0.33 W/(m K).", "By the fitted force constants, the lowest optical mode at Γ is 70 cm⁻¹, with 47% of its kinetic energy on La and 44% on Ir; and the lowest mode of the waves that double the cell, at q = (0, 1/2, 0), is 42 cm⁻¹, moving the atoms mostly along c, with 51% of its kinetic energy on Ir, 36% on La and 13% on O.", "A separate calculation of its harmonic spectrum, by frozen waves, found no imaginary mode at its own wavevectors."]}, "run_times": {"this_property": ["Drawing of randomly displaced supercells: 2 s on 4 vCPUs (AMD EPYC).", "r²SCAN single point, 74 runs: from 11 s (60 atoms, 2×2×2 k-mesh) to 73 s (100 atoms, 2×2×2 k-mesh) on 16 vCPUs (AMD EPYC), summing to 33 min.", "r²SCAN DFPT permittivity and Born charges with their ground state (20 atoms, 96 k-points, further k-points of its own for the field's response): 3.7 min on 4 vCPUs (Intel Xeon Platinum 8488C).", "phono3py and FourPhonon, phonon Boltzmann transport with three-phonon scattering and randomly sampled four-phonon processes, after a fit of force constants to given forces (20 atoms, 315 three-phonon q-points): 6.3 min on 16 vCPUs (AMD EPYC).", "Together these used 11 vCPU-hours."]}}